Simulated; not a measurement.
{"formula": "KMgCl2F", "space_group": "P4/mmm", "property": "effective masses", "method": {"name": "r²SCAN without spin–orbit coupling or phonons, as the bare bands' conductivity masses, averaged over each edge's carriers at 300 K", "program": "The DFT code and BoltzTraP2 26.3.1", "known_error": "In our tests against HSE06 with spin–orbit coupling, r²SCAN's mean masses were 8% off for the electrons of 12 semiconductors and 13% off for the holes of nine, which were mostly too light."}, "notes": ["A carrier's mass is the harmonic mean over directions.", "The distance to the next band is the least at one k-point, among the states within 0.1 eV of the edge.", "The remaining notes are on the crystal's structure and ground state.", "The gap of a halide in r²SCAN is typically 25 to 35% too narrow, by our tests."], "structure": {"cell": {"a": 5.115, "c": 3.862}, "sites": [["K", "1a", 0, 0, 0], ["Mg", "1d", 0.5, 0.5, 0.5], ["Cl", "2e", 0, 0.5, 0.5], ["F", "1c", 0.5, 0.5, 0]], "relaxed_in": "r²SCAN", "starting_structure": "a calculated one from the Alexandria database"}, "values": {"electron_mass_mₑ": 0.42, "electron_masses_by_direction_mₑ": {"in the ab plane": 0.37, "along c": 0.57}, "electron_density_of_states_mass_mₑ": 0.42, "effective_density_of_conduction_states_at_300_K_per_cm3": 6.9e+18, "conduction_bottom_at": "Γ", "distance_to_the_next_conduction_band_eV": 0.88, "hole_mass_mₑ": 1.6, "hole_masses_by_direction_mₑ": {"in the ab plane": 1.3, "along c": 3.0}, "hole_density_of_states_mass_mₑ": 2.2, "effective_density_of_valence_states_at_300_K_per_cm3": 8.2e+19, "valence_top_at": "A", "distance_to_the_next_valence_band_eV": 0.15}, "ground_state": {"method": "r²SCAN", "program": "dft", "energy_above_hull_meV_per_atom": 47, "magnetic_order": "none"}, "run_times": {"this_property": ["r²SCAN single point with band energies, 6 runs (5 atoms, 96 k-points): from 5 s (bands at 36 k-points) to 12 s (bands at 320 k-points) on 4 vCPUs (Intel Xeon), summing to 45 s.", "BoltzTraP2, band interpolation and Boltzmann transport (5 atoms, 5 bands, 453 irreducible k-points): 31 s on 4 vCPUs (Intel Xeon).", "Together these used 5.1 vCPU-minutes."]}}